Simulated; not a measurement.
{"formula": "Sr2Ir2Ga3", "space_group": "C2/m", "property": "electric field gradients and quadrupole couplings", "method": {"name": "r²SCAN", "program": "dft", "known_error": "These runs use's own PAW data, which differ from the ground state's."}, "notes": ["The gradients are for atoms at rest. Vzz is the tensor's principal value of largest size. A coupling is the size of eQVzz/h, for the isotope's tabulated quadrupole moment Q (Stone, IAEA, INDC(NDS)-0833, 2021). A site's number counts its element's sites in the structure's order.", "Spin–orbit coupling is left out, which can move the gradients at and beside Ir. In our tests it moved some heavy elements' by next to nothing, and Bi's in Bi₂Se₃ by over half."], "caution": "Some of these results are doubtful; see the notes after them.", "values": {"sites": {"Sr": {"Vzz_1e21_V_per_m2": -9.47, "asymmetry": 0.41, "isotope": "87Sr", "quadrupole_coupling_size_MHz": 69.8, "highest_NQR_line_MHz": 11.5}, "Ir": {"Vzz_1e21_V_per_m2": -27.5, "asymmetry": 0.69, "Vzz_axis": "towards a neighbouring Ga", "isotope": "191Ir", "quadrupole_coupling_size_MHz": 543, "highest_NQR_line_MHz": 292}, "Ga1": {"Vzz_1e21_V_per_m2": 14.2, "asymmetry": 0.68, "isotope": "69Ga", "quadrupole_coupling_size_MHz": 58.6, "highest_NQR_line_MHz": 31.5}, "Ga2": {"Vzz_1e21_V_per_m2": 8.09, "asymmetry": 0.8, "isotope": "69Ga", "quadrupole_coupling_size_MHz": 33.5, "highest_NQR_line_MHz": 18.4}}}, "structure": {"cell": {"a": 11.177, "b": 4.041, "c": 7.576, "beta": 119.01}, "sites": [["Sr", "4i", 0.3593, 0, 0.237], ["Ir", "4i", 0.3767, 0, 0.7936], ["Ga", "2a", 0, 0, 0], ["Ga", "4i", 0.1568, 0, 0.4408]], "relaxed_in": "r²SCAN", "starting_structure": "a calculated one from the Alexandria database"}, "ground_state": {"method": "r²SCAN", "program": "dft", "energy_above_hull_meV_per_atom": 24, "magnetic_order": "none"}, "notes_on_the_results": {"notes": ["By Löwdin's projections in the DFT code, Ir's d orbitals hold 8.17 electrons, and dxy + dx²−y² − (dxz + dyz)/2 − dz² is +0.12, with z along the axis of Vzz. These counts move charge from anions to cations, so they compare only between sites with like neighbours, and to about 0.03 electron. A positive imbalance makes Vzz more positive, but uneven p orbitals, which aren't counted, often outweigh it.", "The gradient at Ir is less sure than the known error says.", "At Sr, Ga1 and Ga2, a coarser mesh of k-points may change the gradient by up to a quarter, or by 0.04 × 10²¹ V/m² where it is small.", "Where the asymmetry is near 1, Vzz's sign and axis say little."]}, "run_times": {"this_property": ["r²SCAN single point with electric field gradients (7 atoms, 2,673 k-points): 41 s on 16 vCPUs (Intel Xeon).", "r²SCAN single point with electric field gradients on a coarser k-mesh as a check (7 atoms, 1,323 k-points): 1.8 min on 4 vCPUs (Intel Xeon).", "r²SCAN single point (7 atoms, 672 k-points): 17 s on 16 vCPUs (AMD EPYC).", "Together these used 23 vCPU-minutes."]}}